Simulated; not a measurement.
{"formula": "CuZn", "space_group": "Pm-3m", "property": "core-level shift in X-ray photoemission", "of": {"line": "Zn 2p", "reference": "zinc, in space group 194"}, "method": {"name": "r²SCAN without spin–orbit coupling, with a core electron lifted to the Fermi level on one atom in a supercell of 32 atoms, and the valence electrons relaxed (ΔSCF). Our own script subtracts the reference crystal's result", "program": "VASP 6.6.1", "known_error": "In our tests on 43 lines of metals it missed the measured shifts by 0.3 eV on average, and Pd's and Pt's in intermetallics were about 0.6 too high."}, "notes": ["A positive shift is a higher binding energy than the reference's. The initial-state part is from the level's depth in the ground state, and the screening part is positive where the hole is screened less well than in the reference. Satellites, vibrations and surfaces are left out.", "The level's depth is from the crystal's own cell, and the screening part from two runs of the supercell with the same settings, with the hole and without. There the hole's atom is a species of its own, and the others may have softer PAW files.", "The reference was calculated at its measured structure."], "caution": "The crystal's structure or ground state is in some doubt; see the notes after the results.", "structure": {"cell": {"a": 2.919}, "sites": [["Cu", "1a", 0, 0, 0], ["Zn", "1b", 0.5, 0.5, 0.5]], "relaxed_in": "r²SCAN", "starting_structure": "a measured one from the Crystallography Open Database"}, "values": {"binding_energy_from_the_fermi_level_eV": 1021.64, "binding_energy_shift_eV": -0.16, "initial_state_part_eV": -0.22, "screening_part_eV": 0.06, "counted_from": "the Fermi level", "reference_counted_from": "the Fermi level"}, "ground_state": {"method": "r²SCAN", "program": "our DFT code", "energy_above_hull_meV_per_atom": 2, "magnetic_order": "none"}, "notes_on_the_results": {"notes": ["The remaining notes are on the crystal's structure and ground state.", "Learned potentials relaxed some other structures of this formula and put them higher, and DFT didn't calculate them, so one may still be lower."]}, "run_times": {"this_property": ["VASP, r²SCAN ground state with its core levels, 2 runs (2 atoms): 24 s (8,788 k-points) and 24 s (8,750 k-points) on 16 vCPUs (AMD EPYC).", "VASP, r²SCAN ΔSCF core-level binding energy from a ground state and a core-hole run, 2 runs (4×4×4 k-mesh): 4.1 min (32 atoms) and 4.3 min (36 atoms) on 16 vCPUs (AMD EPYC).", "Together these used 2.5 vCPU-hours.", "Its runs, timed or not, include those on its reference."]}}